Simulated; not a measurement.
{"property": "formation energy and charge levels of a defect in a 2D semiconductor or insulator", "host": "monolayer SnS₂ (1T)", "formula": "SnS2", "defect": "Se on a site of S beside a vacancy on a site of S in the same plane of atoms", "symbol": "Se_S–v_S", "series": ["Atoms on a site of S, beside a vacancy on a site of S in the same plane of atoms, in monolayer SnS₂, with what is put in changing", "Monolayers with Se on the site of an anion beside a vacancy on the site of an anion in the same plane of atoms, with the host changing"], "method": "Plane-wave PAW DFT in our DFT code, on a free-standing monolayer that repeats only in its plane, with no symmetry and no vibrations. r²SCAN+rVV10 made 66 rough relaxations in a cell of 36 sites at one k-point, from different sites, remade bonds, random moves and net spins, and from the lowest neutral shapes among 120 relaxations in a learned potential. The search had no starts from the learned potential PET-MAD. In 3,051 other cases its starts gave a neutral form over 0.1 eV (4% of a typical gap) below the other first starts' in 1.0%, and such a form of another defect in 2.4%. That test covered only neutral states. r²SCAN+rVV10 relaxed the lowest few at each charge in the main cell of 108 sites at Γ, and HSE06, which has no dispersion here, relaxed the lowest few of those, and each charge's shape at the next. r²SCAN+rVV10 also tried HSE06's lowest. rev-vdW-DF2 relaxed only r²SCAN+rVV10's lowest, or failing that HSE06's. Each of these three functionals has its own lattice, which is held. Forces were brought under 0.025 eV/Å. The charges from −2 to +2 were tried. The screened hybrid is a single point on HSE06's structure. It is r²SCAN with a share of exact exchange that follows the sheet's calculated screening, from 13% at short range to 100% at long range. Spin–orbit coupling is only in the values that name it, which are single points with any moment along the normal. Each listed charge's lowest state in the main cell was tested by our DFT code's search for lower electronic states. A charged cell is corrected to a lone defect by our own form of the dielectric-slab correction (after Komsa and others, Phys. Rev. X 4, 031044), with r²SCAN+rVV10's static polarisabilities and the far atoms' potentials. The large cell has 192 sites.", "lab_check_and_known_error": "This kind missed its lab check for levels, sites and ionisation energies, and passed it for the type of doping. The levels were measured by tunnelling in Mo and W dichalcogenides on substrates, while these sheets are free, and are themselves uncertain by 0.1 to 0.35 eV. With spin–orbit shifts added, HSE06's one-electron levels missed 21 measured depths by 0.30 eV on average (14% of the gap, against a mark of 10%), mostly by being shallower, and ordered 87% of clearly different pairs rightly. Its charge transition levels missed 12 by 0.29 eV (15%), the screened hybrid's by 0.27 (14%), and both ordered only 55% rightly. HSE06 had the measured type of doping in 24 of 26 cases, and the site, shape or spin in 10 of 14, some of them measured on thicker crystals, and two hosts' ionisation energies missed by 3% on average. Before doubtful measurements were set aside those were 25 of 29, 10 of 15 and, for three hosts, 6%. No formation energy was checked against a measurement. In r²SCAN+rVV10, and mostly in Mo and W dichalcogenides, a cell about twice as large moved formation energies and levels by 0.02 eV on average (under 1% of the mean energy or gap), though a shallow carrier's can move by 0.2. In that functional VASP repeated 49 formation energies to 0.02 eV on average (0.7% of their mean size), and 99 levels to under 0.01 eV (0.3% of the gap). In 59 cases from across this kind, a search with three times the starts found an HSE06 state that was over 0.1 eV lower (4% of a typical gap) at 10 of 195 charges, by up to 0.85 eV, though at none in a Mo or W dichalcogenide.", "definitions": "A defect counts as named while its guests stay near their sites and no other atom leaves its own by most of a bond. Other defects of the same atoms, such as swaps, weren't searched in full. Charge transition levels are thermodynamic, between the lowest shapes and spins found at each charge, and include the weakly screened energy of charging a sheet in vacuum. Of the band gaps, only the screened hybrid's and G₀W₀'s have that energy too, so a level just beyond another method's edge (a negative depth) can be inside a free sheet's gap. The screened hybrid's depths can be a few tenths of an eV too large, as its gap is mostly wider than G₀W₀'s and lacks spin–orbit coupling. A substrate or a dielectric would narrow the gap, and make donors and acceptors shallower. A carrier spreads over the cell if its mean weight on the outer half of the atoms is over 60% of that on all. A charge that is only such a carrier isn't counted, and a method that doesn't hold a charge has no value for its levels. A defect that is positive at mid-gap acts as a donor, and one that is negative as an acceptor, while a neutral one may still be a deep trap. There two charges are given where a level lies within 0.1 eV, and a neutral defect's spread carrier counts as given up. The screening length is 2π times the in-plane polarisability. One-electron levels are Kohn–Sham eigenvalues above that method's valence band, aligned by the far atoms with no charge correction. They're among the ten bands on either side of the last filled one, less those that spread over the cell. Without spin or spin–orbit coupling each holds two electrons. HSE06's solid reservoirs have r²SCAN+rVV10's cells, which are scaled to its own minimum unless they hold layers, chains or molecules. In a limit that is rich in one of the host's elements, the monolayer sets the other's, and no further compound is considered. A method in which the monolayer is unstable against its elements has no such limits. Heights count from the bent sheet, and nearest atoms are in Å from the defect's middle, with z along the normal. Moments are Hirshfeld's. A small v is a vacancy.", "notes": [], "host_values": {"lattice_constants_Å": {"HSE06": [3.66], "r²SCAN+rVV10": [3.655], "rev-vdW-DF2": [3.683]}, "bonds_in_HSE06_Å": {"Sn–S": [2.56]}, "band_gap_eV": {"HSE06": 2.52, "screened hybrid": 3.58, "r²SCAN+rVV10": 1.95, "rev-vdW-DF2": 1.48, "r²SCAN+rVV10 with spin–orbit coupling": 1.96, "G₀W₀ from r²SCAN, on HSE06's structure": 3.38}, "valence_band_from_the_vacuum_eV": {"HSE06": -7.44, "screened hybrid": -8.03, "r²SCAN+rVV10": -7.11, "rev-vdW-DF2": -6.95, "r²SCAN+rVV10 with spin–orbit coupling": -7.11}, "static_screening_length_in_r²SCAN+rVV10_Å": 46.2, "carriers_trapped_by_the_perfect_sheet": {"about": "In the same cells and methods, the sheet with no defect was searched for a pair of holes or of electrons that traps itself, from joined atoms and broken bonds, and in HSE06 for a single carrier, from a few distortions. A positive depth means that they are lower trapped than in the band, and a negative one that the state is metastable. No barrier to trapping was calculated, and none of this was checked against a measurement.", "states": [{"carriers": "two holes", "structure_in_HSE06": "Of the host's atoms, these have drawn together: S–S from 3.66 to 2.11 Å. Of the host's atoms, these have drawn apart: S–Sn from 2.56 to 3.73 Å and S–Sn from 2.56 to 3.74 Å. The sheet bends by 0.2 Å across the cell.", "transition": "(+2/0)", "above_the_valence_band_eV": {"HSE06": 0.08, "screened hybrid": 0.51, "r²SCAN+rVV10": -0.37}}]}, "formation_energy_eV_per_formula_unit": {"HSE06": -1.36, "r²SCAN+rVV10": -1.38, "rev-vdW-DF2": -1.11}}, "formation_energy_when_neutral_eV": {"from solid Se (P3_121) and α-S": {"HSE06": 1.95, "r²SCAN+rVV10": 2.22, "rev-vdW-DF2": 1.72, "r²SCAN+rVV10 in the large cell": 2.25}, "on the two limits": "They are lower bounds, since a guest's own compounds with the host's elements may form first, which can raise them by several eV.", "Sn-rich, with Se from solid Se (P3_121)": {"HSE06": 0.59, "r²SCAN+rVV10": 0.84, "rev-vdW-DF2": 0.61}, "S-rich, with Se from solid Se (P3_121)": {"HSE06": 1.95, "r²SCAN+rVV10": 2.22, "rev-vdW-DF2": 1.72}}, "energy_to_part_it_into_its_two_neutral_defects_eV": {"HSE06": 0.04, "r²SCAN+rVV10": 0.04, "rev-vdW-DF2": 0.04}, "charge_with_the_Fermi_level_at_mid_gap": {"HSE06": "+1 or 0", "screened hybrid": "+1 or 0", "r²SCAN+rVV10": "+1 or 0", "rev-vdW-DF2": "+1 or 0"}, "charges_stable_within_the_gap": {"HSE06": [2, 1, 0], "screened hybrid": [2, 1, 0, -1]}, "charge_transition_levels": [{"transition": "(+2/+1)", "from_the_vacuum_eV": {"HSE06": -6.37, "screened hybrid": -6.49, "r²SCAN+rVV10": -6.49, "rev-vdW-DF2": -6.59, "r²SCAN+rVV10 with spin–orbit coupling": -6.48, "r²SCAN+rVV10 in the large cell": -6.49}, "above_the_valence_band_eV": {"HSE06": 1.07, "screened hybrid": 1.54, "r²SCAN+rVV10": 0.63, "rev-vdW-DF2": 0.35, "r²SCAN+rVV10 with spin–orbit coupling": 0.63, "r²SCAN+rVV10 in the large cell": 0.62}, "below_the_conduction_band_eV": {"HSE06": 1.45, "screened hybrid": 2.05, "r²SCAN+rVV10": 1.33, "rev-vdW-DF2": 1.13, "r²SCAN+rVV10 with spin–orbit coupling": 1.33, "r²SCAN+rVV10 in the large cell": 1.33}}, {"transition": "(+1/0)", "from_the_vacuum_eV": {"HSE06": -6.11, "screened hybrid": -6.14, "r²SCAN+rVV10": -6.11, "rev-vdW-DF2": -6.29, "r²SCAN+rVV10 with spin–orbit coupling": -6.1, "r²SCAN+rVV10 in the large cell": -6.1}, "above_the_valence_band_eV": {"HSE06": 1.33, "screened hybrid": 1.89, "r²SCAN+rVV10": 1.01, "rev-vdW-DF2": 0.66, "r²SCAN+rVV10 with spin–orbit coupling": 1.01, "r²SCAN+rVV10 in the large cell": 1.02}, "below_the_conduction_band_eV": {"HSE06": 1.19, "screened hybrid": 1.7, "r²SCAN+rVV10": 0.95, "rev-vdW-DF2": 0.83, "r²SCAN+rVV10 with spin–orbit coupling": 0.95, "r²SCAN+rVV10 in the large cell": 0.94}}, {"transition": "(0/-1)", "from_the_vacuum_eV": {"HSE06": -4.83, "screened hybrid": -4.91, "r²SCAN+rVV10": -4.95, "r²SCAN+rVV10 with spin–orbit coupling": -4.94, "r²SCAN+rVV10 in the large cell": -4.94}, "above_the_valence_band_eV": {"HSE06": 2.61, "screened hybrid": 3.12, "r²SCAN+rVV10": 2.17, "r²SCAN+rVV10 with spin–orbit coupling": 2.17, "r²SCAN+rVV10 in the large cell": 2.18}, "below_the_conduction_band_eV": {"HSE06": -0.09, "screened hybrid": 0.47, "r²SCAN+rVV10": -0.21, "r²SCAN+rVV10 with spin–orbit coupling": -0.21, "r²SCAN+rVV10 in the large cell": -0.22}}, {"transition": "(-1/-2)", "from_the_vacuum_eV": {"HSE06": -4.42, "screened hybrid": -4.42, "r²SCAN+rVV10": -4.43, "r²SCAN+rVV10 with spin–orbit coupling": -4.42, "r²SCAN+rVV10 in the large cell": -4.43}, "above_the_valence_band_eV": {"HSE06": 3.02, "screened hybrid": 3.6, "r²SCAN+rVV10": 2.69, "r²SCAN+rVV10 with spin–orbit coupling": 2.69, "r²SCAN+rVV10 in the large cell": 2.69}, "below_the_conduction_band_eV": {"HSE06": -0.49, "screened hybrid": -0.02, "r²SCAN+rVV10": -0.73, "r²SCAN+rVV10 with spin–orbit coupling": -0.73, "r²SCAN+rVV10 in the large cell": -0.73}}], "agreement_of_the_methods": "HSE06, r²SCAN+rVV10 and rev-vdW-DF2 agree on the sign of the formation energy from the elements, and span 0.50 eV, or 23% of the largest. HSE06, screened hybrid, r²SCAN+rVV10 and rev-vdW-DF2 agree on its charge at mid-gap, though a level lies close to there. From the vacuum, the 4 functionals' (+2/+1) levels span 0.22 eV, or 9% of HSE06's gap. From the vacuum, the 4 functionals' (+1/0) levels span 0.18 eV, or 7% of HSE06's gap. From the vacuum, the 3 functionals' (0/-1) levels span 0.12 eV, or 5% of HSE06's gap. From the vacuum, the 3 functionals' (-1/-2) levels span 0.01 eV, or 0% of HSE06's gap.", "states": [{"charge": 2, "method": "HSE06", "net_spin_μB": 0, "structure": "One Se lies 0.16 Å outwards and 0.12 Å sideways from a site of S, with 3 Sn at 2.62, 2.68 and 2.77 Å. A site of S is empty, and around it Sn–Sn is 4.09 and 4.11 (×2) Å, against 3.66 Å in the perfect sheet. The two sites are 3.66 Å apart, in one plane of atoms.", "Bader_charges_e": ["Se -0.66"], "one_electron_levels_in_the_gap_eV": {"HSE06": ["2.33: empty, 62% on S, 35% on Sn"], "r²SCAN+rVV10 with spin–orbit coupling": ["1.73 (×2): empty"]}, "charge_correction_eV": 2.4, "nearest_atoms": ["Se 0.87 -1.54 1.56", "Sn 2.84 -0.57 0.00", "Sn -0.89 -0.82 -0.24", "Sn 0.98 -3.82 0.00", "Sn -2.93 2.72 -0.29", "Sn 1.19 2.72 -0.31", "S -2.64 0.51 -1.46", "S 2.77 -2.68 -1.43", "S -2.68 -1.60 1.36", "S 0.91 0.50 -1.45", "S -2.69 4.62 1.34", "S -0.88 3.58 -1.49", "S 0.96 4.62 1.32", "S -4.46 1.58 1.34", "S 2.74 1.62 1.34", "S 2.78 -4.80 1.48", "S -0.89 -4.79 1.42", "S 4.62 -1.61 1.47", "S -0.86 -2.82 -1.59"]}, {"charge": 1, "method": "HSE06", "net_spin_μB": 1, "structure": "One Se lies 0.28 Å outwards and 0.10 Å sideways from a site of S, with 3 Sn at 2.69 (×2) and 2.72 Å. A site of S is empty, and around it Sn–Sn is 3.89, 3.93 and 4.14 Å, against 3.66 Å in the perfect sheet. The two sites are 3.66 Å apart, in one plane of atoms. The sheet bends by 0.2 Å across the cell.", "largest_moments_μB": ["Sn 0.32", "Se 0.16", "S 0.16", "S 0.14", "S 0.11"], "Bader_charges_e": ["Se -0.67"], "one_electron_levels_in_the_gap_eV": {"HSE06": ["1.26: up, filled, 48% on S, 36% on Sn, 15% on Se", "0.07: down, filled, 79% on S, 12% on Se, 8% on Sn", "2.27: down, empty, 54% on S, 37% on Sn, 10% on Se"], "r²SCAN+rVV10 with spin–orbit coupling": ["1.07: filled", "1.70: empty"]}, "charge_correction_eV": 0.62, "nearest_atoms": ["Se 0.97 -1.58 1.79", "Sn -0.99 -0.56 0.21", "Sn 0.88 -3.72 0.16", "Sn 2.73 -0.52 0.08", "Sn -3.03 2.71 -0.36", "Sn 1.11 2.72 -0.35", "S -0.95 -2.58 -1.27", "S 2.67 -2.64 -1.34", "S -2.78 4.62 1.27", "S 0.90 0.52 -1.42", "S 0.86 4.63 1.28", "S -2.81 0.51 -1.45", "S -0.96 3.60 -1.54", "S -4.58 1.65 1.36", "S 4.58 -1.56 1.51", "S 2.68 1.69 1.38", "S 2.74 -4.79 1.55", "S -0.99 -4.77 1.57", "S -2.94 -1.61 1.58"]}, {"charge": 0, "method": "HSE06", "net_spin_μB": 0, "structure": "One Se lies 0.07 Å outwards and 0.20 Å sideways from a site of S, with 3 Sn at 2.65, 2.67 and 2.75 Å. A site of S is empty, and around it Sn–Sn is 3.74, 3.80 and 4.14 Å, against 3.66 Å in the perfect sheet. The two sites are 3.66 Å apart, in one plane of atoms. The sheet bends by 0.3 Å across the cell.", "Bader_charges_e": ["Se -0.68"], "one_electron_levels_in_the_gap_eV": {"HSE06": ["0.97: filled, 66% on S, 34% on Sn"], "r²SCAN+rVV10 with spin–orbit coupling": ["0.92 (×2): filled"]}, "nearest_atoms": ["Se 0.84 -1.51 1.39", "Sn -2.51 2.48 0.55", "Sn -0.97 -0.80 -0.40", "Sn 0.97 -3.82 -0.10", "Sn 2.79 -0.55 -0.17", "Sn 1.13 2.77 -0.46", "S -2.63 -1.69 1.35", "S 2.70 1.61 1.19", "S 4.59 -1.60 1.34", "S 2.79 -4.78 1.39", "S 0.89 0.51 -1.61", "S 1.05 4.61 1.32", "S 2.77 -2.71 -1.54", "S -0.86 -4.83 1.37", "S -0.83 3.73 -1.52", "S -2.76 0.38 -1.51", "S -0.86 -2.89 -1.66", "S -2.59 4.92 1.68", "S -4.68 1.32 1.68"], "next_states_found": [{"higher_by_eV": {"HSE06": 0.02}, "net_spin_μB": 0, "structure": "One Se lies 0.34 Å outwards and 0.24 Å sideways from a site of S, with 3 Sn at 2.63, 2.67 and 2.81 Å. A site of S is empty, and around it Sn–Sn is 3.74, 3.80 and 4.14 Å, against 3.66 Å in the perfect sheet. The two sites are 3.66 Å apart, in one plane of atoms. The sheet bends by 0.3 Å across the cell."}]}, {"charge": -1, "method": "HSE06", "net_spin_μB": 1, "structure": "One Se lies 0.20 Å outwards and 0.07 Å sideways from a site of S, with 3 Sn at 2.66 (×2) and 2.83 Å. A site of S is empty, and around it Sn–Sn is 3.41, 3.81 and 3.98 Å, against 3.66 Å in the perfect sheet. The two sites are 3.66 Å apart, in one plane of atoms. The sheet bends by 0.2 Å across the cell.", "largest_moments_μB": ["Sn 0.27", "Se 0.17", "S 0.14", "S 0.12", "S 0.08"], "Bader_charges_e": ["Se -0.70"], "one_electron_levels_in_the_gap_eV": {"HSE06": ["0.09: up, filled, 84% on S, 8% on Se, 8% on Sn", "0.16: up, filled, 91% on S, 8% on Sn", "1.03: up, filled, 65% on S, 32% on Sn", "1.76: up, filled, 50% on S, 36% on Sn, 14% on Se", "0.16: down, filled, 90% on S, 8% on Sn", "0.24: down, filled, 79% on S, 13% on Se, 8% on Sn", "1.14: down, filled, 66% on S, 33% on Sn", "2.45: down, empty, 58% on S, 35% on Sn, 7% on Se"], "r²SCAN+rVV10 with spin–orbit coupling": ["0.09: filled", "0.15 (×2): filled", "0.21: filled", "0.96: filled", "1.04: filled", "1.62: filled"]}, "charge_correction_eV": 0.57, "nearest_atoms": ["Se 0.94 -1.56 1.59", "Sn -2.63 2.46 0.36", "Sn 0.87 -3.71 0.03", "Sn 2.68 -0.51 -0.10", "Sn -1.09 -0.54 -0.10", "Sn 1.07 2.78 -0.53", "S 2.63 1.69 1.21", "S -0.96 -2.71 -1.43", "S 2.68 -2.67 -1.48", "S 4.54 -1.56 1.37", "S 0.95 4.63 1.25", "S 2.73 -4.77 1.44", "S -0.96 -4.80 1.48", "S 0.90 0.55 -1.63", "S -2.87 -1.68 1.51", "S -0.90 3.76 -1.61", "S -2.97 0.38 -1.53", "S -2.68 4.94 1.59", "S -4.77 1.41 1.65"], "next_states_found": [{"higher_by_eV": {"HSE06": 0.04}, "net_spin_μB": 1, "structure": "One Se lies 0.31 Å outwards and 0.21 Å sideways from a site of S, with 3 Sn at 2.62, 2.65 and 2.89 Å. A site of S is empty, and around it Sn–Sn is 3.38, 3.83 and 3.96 Å, against 3.66 Å in the perfect sheet. The two sites are 3.66 Å apart, in one plane of atoms. The sheet bends by 0.2 Å across the cell."}]}, {"charge": -2, "method": "HSE06", "net_spin_μB": 0, "structure": "One Se lies 0.31 Å outwards and 0.26 Å sideways from a site of S, with 3 Sn at 2.61, 2.63 and 2.99 Å. A site of S is empty, and around it Sn–Sn is 3.25, 3.86 and 3.88 Å, against 3.66 Å in the perfect sheet. The two sites are 3.66 Å apart, in one plane of atoms. The sheet bends by 0.2 Å across the cell.", "Bader_charges_e": ["Se -0.75"], "one_electron_levels_in_the_gap_eV": {"HSE06": ["0.17: filled, 84% on S, 8% on Se, 8% on Sn", "0.25: filled, 86% on S, 8% on Sn, 6% on Se", "0.36: filled, 84% on S, 8% on Se, 8% on Sn", "1.15: filled, 61% on S, 31% on Sn, 9% on Se", "1.71: filled, 53% on S, 36% on Sn, 11% on Se"], "r²SCAN+rVV10 with spin–orbit coupling": ["0.14 (×2): filled", "0.22 (×2): filled", "0.33 (×2): filled", "1.05 (×2): filled", "1.61 (×2): filled"]}, "charge_correction_eV": 2.35, "nearest_atoms": ["Se 1.04 -1.61 1.80", "Sn -1.18 -0.33 0.26", "Sn -2.79 2.49 0.24", "Sn 0.76 -3.62 0.16", "Sn 2.57 -0.47 -0.02", "Sn 0.98 2.79 -0.54", "S -1.06 -2.54 -1.21", "S 4.50 -1.51 1.42", "S 2.58 -2.63 -1.41", "S 2.66 -4.77 1.50", "S 0.83 4.67 1.23", "S 2.55 1.75 1.26", "S -1.07 -4.77 1.59", "S 0.89 0.58 -1.60", "S -3.10 0.41 -1.47", "S -0.96 3.80 -1.65", "S -2.79 5.04 1.56", "S -4.91 1.48 1.65", "S -3.11 -1.67 1.67"]}], "lowest_neutral_shapes_of_the_search": [{"method": "r²SCAN+rVV10, roughly, in the small cell", "above_the_lowest_eV": 0.0, "net_spin_μB": 0, "structure": "One Se lies 0.08 Å outwards and 0.20 Å sideways from a site of S, with 3 Sn at 2.67 (×2) and 2.75 Å. A site of S is empty, and around it Sn–Sn is 3.68, 3.72 and 4.05 Å, against 3.66 Å in the perfect sheet. The two sites are 3.66 Å apart, in one plane of atoms. The sheet bends by 0.2 Å across the cell."}, {"method": "r²SCAN+rVV10, roughly, in the small cell", "above_the_lowest_eV": 0.01, "net_spin_μB": 0, "structure": "One Se lies 0.34 Å outwards and 0.21 Å sideways from a site of S, with 3 Sn at 2.64, 2.68 and 2.81 Å. A site of S is empty, and around it Sn–Sn is 3.68, 3.71 and 4.06 Å, against 3.66 Å in the perfect sheet. The two sites are 3.66 Å apart, in one plane of atoms. The sheet bends by 0.2 Å across the cell."}, {"method": "r²SCAN+rVV10, roughly, in the small cell", "above_the_lowest_eV": 0.05, "net_spin_μB": 0, "structure": "One Se lies 0.13 Å outwards and 0.11 Å sideways from a site of S, with 3 Sn at 2.67, 2.69 and 2.72 Å. A site of S is empty, and around it Sn–Sn is 3.68, 3.71 and 4.04 Å, against 3.66 Å in the perfect sheet. The two sites are 3.65 Å apart, in one plane of atoms. The sheet bends by 0.2 Å across the cell."}], "run_times": ["r²SCAN+rVV10 single point in our DFT code (36 atoms): 12 s on 4 vCPUs (AMD EPYC).", "r²SCAN+rVV10 rough relaxations of the search, up to eight in turn, in our DFT code, 13 runs (35 atoms): 47 to 861 s each on 4 vCPUs (AMD EPYC 9755).", "relaxations with a learned potential, and not DFT (35 atoms): 8 s on one shared H100.", "r²SCAN+rVV10 single point in our DFT code, 7 runs (107 to 108 atoms): 27 to 138 s each on 16 vCPUs (AMD EPYC, AMD EPYC 9755, Intel Xeon 6975P-C).", "r²SCAN+rVV10 relaxation in our DFT code, 11 runs (107 atoms): 142 to 428 s each on 16 vCPUs (AMD EPYC 9755, Intel Xeon 6975P-C).", "HSE06 single point in our DFT code (108 atoms): 14 s on one H100.", "HSE06 relaxation in our DFT code, 17 runs (107 atoms): 13 to 32 s each on one H100.", "HSE06 search for a lower electronic state in our DFT code, 7 runs (107 atoms): 25 to 48 s each on one H100.", "r²SCAN+rVV10 search for a lower electronic state in our DFT code, 6 runs (107 atoms): 212 to 318 s each on 16 vCPUs (AMD EPYC 9755).", "screened hybrid single point in our DFT code (108 atoms): 26 s on one H200.", "screened hybrid single point with a search for a lower electronic state in our DFT code, 5 runs (107 atoms): 36 to 77 s each on one H100.", "rev-vdW-DF2 single point in our DFT code (108 atoms): 23 s on 16 vCPUs (AMD EPYC).", "rev-vdW-DF2 relaxation with a search for a lower electronic state in our DFT code, 5 runs (107 atoms): 123 to 484 s each on 16 vCPUs (AMD EPYC 9755).", "r²SCAN+rVV10 spin–orbit single point in our DFT code (108 atoms): 13 s on one H200.", "r²SCAN+rVV10 spin–orbit single point with a search for a lower electronic state in our DFT code, 5 runs (107 atoms): 11 to 28 s each on one H100.", "r²SCAN+rVV10 single point in our DFT code (192 atoms): 11 s on one H200.", "r²SCAN+rVV10 relaxation in our DFT code, 5 runs (191 atoms): 17 to 49 s each on one H100."]}